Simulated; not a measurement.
{"formula": "Cs2CdGe", "space_group": "Cmcm", "property": "orbital make-up of the electronic states", "method": {"name": "r²SCAN, with Löwdin's projections of the states", "program": "our DFT code", "known_error": "In our tests on 61 crystals, our DFT code and VASP agreed within 0.05 eV on a centre and 1 point on a share nine times in ten, but another choice of orbitals often changes a share by 10 to 60% of itself, and typically moves a centre by 0.1 eV, or by 0.3 for an early metal's d and 0.7 for a metal's p."}, "notes": ["Our DFT code projects the states on free atoms' orbitals, made orthogonal by Löwdin's method, and our own script averages over energy, so counts and shares are approximate.", "A shell's centre is the mean energy of the middle 80% of its filled states, over all its element's atoms, and its marks are the means around their 10% and 90% points. Its count includes its share of the bonds, so a formally empty shell has one too.", "In our tests against measurement (in arXiv:1505.05245 and arXiv:2007.11150), r²SCAN put the d states of Zn and Cd 1.6 to 3.2 eV too high.", "Energies are from the valence-band top, and states are counted down to −17 eV. A shell may have gaps between its marks, so its centre is a mean and needn't be a level. Weight in a distant band can pull a mark far out, and the centre too.", "The shares of the highest filled and the lowest empty state are means over any states that are degenerate with them. Those within 0.3 eV can differ, since a flatter band nearby can outweigh that state.", "The empty d shell of Cs isn't projected on, so the other atoms' shares take in part of that weight.", "These states are calculated without spin–orbit coupling, which would split Cs 5p."], "caution": "Some of these results are doubtful; see the notes after them.", "values": {"filled_shells": {"Cs 5p": {"electrons_per_atom": 6.0, "centre_eV": -10.39, "lower_mark_eV": -10.8, "upper_mark_eV": -10.0}, "Cd 4d": {"electrons_per_atom": 10.0, "centre_eV": -8.87, "lower_mark_eV": -9.3, "upper_mark_eV": -8.5}, "Ge 4s": {"electrons_per_atom": 1.8, "centre_eV": -7.37, "lower_mark_eV": -9.7, "upper_mark_eV": -4.2}, "Ge 4p": {"electrons_per_atom": 4.0, "centre_eV": -1.12, "lower_mark_eV": -3.5, "upper_mark_eV": -0.3}}, "shares_within_0.3_eV_of_the_valence_band_top_percent": {"Ge 4p": 77, "Cd 4d": 1, "the rest": 22}, "shares_within_0.3_eV_of_the_conduction_band_bottom_percent": {"Ge 4p": 17, "the rest": 83}, "shares_of_the_highest_filled_state_percent": {"Ge 4p": 81, "Cd 4d": 1, "the rest": 18}, "shares_of_the_lowest_empty_state_percent": {"Ge 4p": 14, "the rest": 86}}, "structure": {"cell": {"a": 11.705, "b": 8.411, "c": 6.765}, "sites": [["Cs", "8g", 0.1679, 0.3577, 0.25], ["Cd", "4a", 0, 0, 0], ["Ge", "4c", 0, 0.7651, 0.25]], "relaxed_in": "r²SCAN", "starting_structure": "a calculated one from the Alexandria database"}, "ground_state": {"method": "r²SCAN", "program": "our DFT code", "energy_above_hull_meV_per_atom": 0, "magnetic_order": "none"}, "notes_on_the_results": {"notes": ["The highest energy at which Cs 5p holds most of the states is −9.93 eV, with no empty range between that and the next filled states.", "The rest of the states lies in shells that aren't named, such as most elements' outer s, or in no orbital, as between the atoms. At the conduction-band bottom it is so large that the named shells are a poor description. Most metals' empty p shells aren't projected on, so their neighbours' counts and shares take in part of that weight.", "The remaining notes are on the crystal's structure and ground state.", "In r²SCAN, a gap as narrow as this crystal's is often half the real one, or less."]}, "run_times": {"this_property": ["Our DFT code, r²SCAN single point with density of states (8 atoms, 5×5×5 k-mesh, 8×8×8 k-mesh for the density of states): 37 s on 16 vCPUs (Intel Xeon)."]}}